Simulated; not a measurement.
{"formula": "TiO", "space_group": "P-62m", "property": "magnetic moments under pressure", "method": {"name": "r²SCAN+U (U = 1.4 eV on Ti), from cells of slightly less and more volume with the shape and atoms relaxed, at 0 K", "program": "dft", "known_error": "In our tests of r²SCAN on three strongly magnetic metals, the net moment's fall with pressure was within 12% of the measured one in two of them, but three times too small in YFe₂, and in 29 crystals whose d ln m/d ln V was 1 or more, another meta-GGA found no magnetic order in half, and typically differed by a factor of two in the rest."}, "notes": ["The remaining notes are on the crystal's structure and ground state.", "r²SCAN+U can choose the wrong magnetic order, or give one to a crystal that really has none.", "A U can give moments to a compound with one d electron that really has none, as it does the metal SrVO₃, and VO₂, whose ions really pair."], "caution": "The crystal's structure or ground state is in some doubt; see the notes after the results.", "values": {"log_moment_slope_with_log_volume": 5.24, "hydrostatic_bulk_modulus_GPa": 190}, "structure": {"cell": {"a": 5.009, "c": 2.893}, "sites": [["Ti", "1a", 0, 0, 0], ["Ti", "2d", "1/3", "2/3", 0.5], ["O", "3f", 0.3917, 0, 0]], "relaxed_in": "r²SCAN+U (U = 1.4 eV on Ti)", "starting_structure": "a calculated one from the Materials Project"}, "ground_state": {"method": "r²SCAN+U", "program": "dft", "energy_above_hull_meV_per_atom": 13, "magnetic_order": "antiferromagnetic"}, "notes_on_the_results": {"notes": ["With 2% less and more volume (steps of 0.02 in ln V), and the shape and atoms relaxed, in the same magnetic order, the pressure changes by +4.00 and −3.62 GPa, which is a bulk modulus of 190 GPa. Each 1% of volume changes a by 0.33% and c by 0.34%.", "The integral of the spin density's size, which is 0.28 μB per atom, changes by −10.94% when squeezed and by +10.02% when stretched, so d ln m/d ln V is 5.24.", "The remaining notes are on the crystal's structure and ground state.", "The lowest calculated mixture of competing phases rests on the fitted energy of Ti, with which that metal's compounds are usually off by 0.1 eV for each of its atoms, and seldom by over 0.3. Alloys and other metal-rich compounds of Ti are left out in r²SCAN+U, and one of them might lower the mixture.", "The crystal comes out as a metal with its U, which suits insulators: a U favours moments, and an order of charges or orbitals that would open a gap can be missed."]}, "run_times": {"this_property": ["r²SCAN+U relaxation in a fixed cell, 5 runs (12 atoms, 900 k-points, spin-polarised): from 19 s (1 step) to 84 s (3 steps) on 16 vCPUs, summing to 5.0 min."]}}